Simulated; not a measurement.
{"formula": "Y5Ge0.75Sn2.25", "space_group": "P6_3/mcm", "property": "random alloy", "of": {"alloy": "Y5(Ge1-xSnx)3", "x": 0.75}, "method": {"name": "r²SCAN on a special quasirandom cell of 64 atoms, at 0 K and without the entropy of mixing", "program": "The DFT code, and icet 4.0 for the arrangement", "known_error": "We have no test on such alloys, and in our tests on eight alloys of two metals, the mixing energy missed the measured or fitted one by 17 meV per atom on average, and by 48 in Cu–Au."}, "notes": ["The formation energy is relative to hcp Y (ferromagnetic in r²SCAN, unlike the real metal; the moments lower that metal by about 40 meV per Y atom), grey Sn and diamond Ge.", "r²SCAN puts grey tin, the reference for Sn, about 0.1 eV per atom too far below white tin, the metal (against the real difference in Mehl et al., arXiv:2010.07168). So a metal's formation energy can be about 0.1 eV too high for each Sn atom, as our fit to measured intermetallics also finds, with a wide scatter. That changes its energy above the hull only where elemental Sn is a competing phase."], "values": {"mixing_energy_meV_per_atom": 10.7, "interaction_parameter_eV_per_shared_site": 0.153, "formation_energy_eV_per_atom": -0.871, "net_spin_moment_μB_per_atom": 0.05, "density_g_per_cm3": 5.72, "volume_Å3_per_atom": 27.78, "volume_above_vegards_law_percent": 0.1}, "structure": {"cell": {"a": 8.845, "c": 6.561}, "sites": [["Y", "4d", "1/3", "2/3", 0], ["Y", "6g", 0.2407, 0, 0.25], [{"Ge": 0.25, "Sn": 0.75}, "6g", 0.6061, 0, 0.25]], "relaxed_in": "r²SCAN", "starting_structure": "one between the relaxed Y5Ge3 and Y5Sn3, both begun in the structure of Y5Ge3, which is a calculated one from the Materials Project"}, "ground_state": {"method": "r²SCAN", "program": "dft", "energy_above_hull_meV_per_atom": 11}, "notes_on_the_results": {"notes": ["The mixing energy takes the end members on the cell's own k-points, and would be 10.7 meV per atom with them on their usual meshes. In our tests on small cells of metals, the k-points left errors of up to 4 meV per atom in the mixing energy.", "The cell's spins were started in the ferromagnetic order that was found for Y5Sn3. No other start was tried, so a lower state may exist, and a real alloy's spins may be disordered. The mixing energy is taken from each end member's own lowest state, which for Y5Ge3 has no moments.", "The structure is the supercell's average, in Y5Ge3's symmetry, and the atoms lie up to 0.16 Å from its sites. A learned potential took the relaxation's first steps, and DFT finished it."]}, "run_times": {"this_property": ["r²SCAN single point, 11 runs: from 9 s (16 atoms, 150 k-points, light settings) to 6.8 min (32 atoms, 75 k-points, spin-polarised, light settings) on 4 vCPUs, summing to 13 min.", "r²SCAN relaxation (16 atoms, 150 k-points, 4 steps): 14 s on 4 vCPUs (AMD EPYC 9R45).", "r²SCAN single point with band energies (16 atoms, 150 k-points, bands at 68 k-points): 26 s on 4 vCPUs (Intel Xeon 6975P-C).", "The learned potential PET-MAD, first guess at the structure, which DFT may not use (16 atoms): 13 s on 4 vCPUs (AMD EPYC).", "r²SCAN single point, 7 runs (16 atoms): from 13 s (96 k-points, light settings) to 41 s (96 k-points, spin-polarised, light settings) on 4 vCPUs (AMD EPYC), summing to 3.7 min.", "r²SCAN single point, 7 runs: from 9 s (16 atoms, 288 k-points) to 4.4 min (16 atoms, 288 k-points, spin-polarised) on 16 vCPUs (AMD EPYC), summing to 11 min.", "r²SCAN single point (64 atoms, 72 k-points, spin-polarised): 9.9 min on 32 vCPUs (AMD EPYC).", "r²SCAN relaxation, 2 runs (4 steps): 14 s (16 atoms, 150 k-points) and 15 min (64 atoms, 32 k-points, spin-polarised) on 16 vCPUs (AMD EPYC).", "r²SCAN single point with band energies (16 atoms, 288 k-points, bands at 68 k-points, spin-polarised): 59 s on 16 vCPUs (AMD EPYC).", "The learned potential PET-OMat, relaxations of the shaken end members, with the choice of their supercell (64 atoms): 23 s on 4 vCPUs (AMD EPYC).", "icet and the learned potential PET-OMat, search for a special quasirandom structure, and its relaxation to start DFT from (64 atoms): 17 s on 4 vCPUs (Intel Xeon).", "Together these used 14 vCPU-hours.", "Its runs, timed or not, include those on its pure end members."]}}